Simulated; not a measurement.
{"fragment": "Si", "formula": "Si", "covered_by": "Cl*, 6 in the cell, or 4.4 a nm²", "face": "Mo₃Si(110)", "about": "Part of a network of reactions for the thermal atomic layer deposition of Mo3Si on itself. The slab was cut from the crystal at rev-vdW-DF2's lattice (a = 4.891 Å), and is 6.7 Å thick, with its lowest 44% of atoms held and Si outermost. In rev-vdW-DF2 it had the lowest surface energy of 15 endings of 5 low-index faces that aren't polar, each in its smallest cell, at chemical potentials midway between those of the film's equilibria with its two neighbouring solids. In rev-vdW-DF2's tests of this slab with Cl, CO and an adatom, a finer k-mesh than the energies' moved an energy of adsorption by up to 0.008 eV (0.5%), a wider cell (where the site was the same) by 0.005 eV (0.3%), and more held layers by 0.05 eV (3.1%), where the percentages are of those energies' mean size.", "method": "Plane-wave PAW DFT in our DFT code. rev-vdW-DF2 made the structures and vibrations, from starts that learned potentials proposed, and r²SCAN+rVV10, optB88-vdW and RPBE are single points on those structures. optB88-vdW is close kin to rev-vdW-DF2, so their agreement shows little. RPBE has no dispersion, so it binds large fragments too weakly, to the slab and to each other. A star marks what is adsorbed. Energies are electronic, with no zero-point energy unless they say so. PET-MAD ran with D3 dispersion. The slab is Mo48Si24, with its lowest 32 atoms held, in a cell of 1.35 nm² by 22.5 Å, with a dipole correction. Its k-mesh is 2×2 shifted for structures and 3×3 shifted for energies, which are extrapolated from a Gaussian smearing of 0.2 eV. Each energy had a search for lower electronic states. rev-vdW-DF2's also tested for a magnet, and the other methods have spin only where it found one. In a bond or a structure the slab's atoms are marked (s) and the layer's (l), and z is from the slab's highest atom under the layer alone. Atoms count as bonded within 1.22 times the sum of their covalent radii plus 0.1 Å, and hollows of different stacking aren't told apart. Wavenumbers are with the slab held still, so by the reduced mass the stretch of a bond to one of its atoms is too low, by up to about half where that atom is much the lighter. The layer is held still too, so the stretch of a heavy atom's bond to one of its light atoms can be several times too low. The layer's copies are spectators, and whatever the equation names is added to them. Every structure has that same count, which stay whole on the slab but are arranged anew, and its energy is taken against the layer alone, as its own search arranged it, which needn't be the lowest way. What is added can squeeze the spectators into the rest of a small cell, which can cost more than on a wide face at this coverage. Only a metal atom that is added, bare or in a complex, may bond to spectators, and not if one of its ligands is their like. Any other bond to one counts as another species, and so as another step. Whether such a layer would form, or last at a process's temperature, isn't tested here.", "the_layer_alone_in_rev-vdW-DF2": {"copies_by_their_bonds": {"Cl to 1 Mo and 1 Si": 6}}, "known_errors": ["Against 9 binding energies of H, O and small molecules on Ru, Rh and Ir, derived from measurements, the mean absolute error was 0.33 eV (29% of the mean size) in rev-vdW-DF2, 0.49 (43%) in r²SCAN+rVV10, 0.33 (29%) in optB88-vdW and 0.29 (25%) in RPBE. In rev-vdW-DF2, all of them were too strong. RPBE's error is mostly that of NH₃ and two alkanes, which it binds too weakly or not at all. In rev-vdW-DF2, 7 differences between them of over 0.2 eV (0.61 on average) were 25% off, and 100% had the right sign. So rev-vdW-DF2 missed our pass mark (0.2 eV and 25%, with differences under 50% off and 85% right in sign). Trends between faces are barely tested. No measured case had a halogen, a precursor or a large ligand, or was on Mo or a compound.", "No measured case had B, Si, P, a bare cluster or a C–C scission, and the error in an energy of formation grows with each atom.", "That check is of clean faces. Among spectators only two values were checked, water's binding among O on Ru and CO's barrier to burning among O on Rh (with 0.44 of a layer, against the measured 0.5), and the mean absolute error was 0.18 eV (20% of the mean size) in rev-vdW-DF2, 0.33 (37%) in r²SCAN+rVV10, 0.18 (21%) in optB88-vdW and 0.27 (30%) in RPBE. These are too few for a pass.", "A lower arrangement may exist. A fragment that is no step's reactant has seldom had such a start.", "Of 161 random states and tops on covered faces, a search twice as long from another seed found one lower by over 0.1 eV for 29 (18%), by 1.12 eV at most, and only a higher one for 25. It found one for 1 of the 2 that had none.", "In 14 random cases with no spin in the narrower cells, VASP's r²SCAN+rVV10 gave the saddles' heights over their two ends within 0.008 eV of this program's on average (1.0% of their mean size), and 0.04 eV at worst."], "search": "The learned potential PET-MAD relaxed 64 starts, and then 32 changes to the lowest. Some were set aside, as it bonded to a spectator (4 starts). Another learned potential relaxed the lowest again. DFT relaxed 5 of the proposed structures.", "reaction": "SiH4(g) → Si* + 2 H2(g)", "its_energy_eV": {"covered": {"rev-vdW-DF2": -0.43, "r²SCAN+rVV10": -0.36, "optB88-vdW": -0.26, "RPBE": -0.18, "range": "0.25 eV, 81% of their mean size (0.17 eV without RPBE)", "signs": "agree"}, "clean": {"rev-vdW-DF2": -0.57, "r²SCAN+rVV10": -0.52, "optB88-vdW": -0.39, "RPBE": -0.3}}, "rise_from_the_clean_face_eV": {"rev-vdW-DF2": 0.14, "r²SCAN+rVV10": 0.16, "optB88-vdW": 0.13, "RPBE": 0.11, "range": "0.05 eV, 37% of their mean size (0.03 eV without RPBE)", "signs": "agree"}, "in_rev-vdW-DF2": {"bonded": "Si to 3 Mo and 3 Si", "bonded_on_the_clean_face": "Si to 3 Mo and 1 Si", "bonds_to_the_slab_Å": {"Si1–Si(s)": [2.39, 2.87, 2.91], "Si1–Mo(s)": [2.51, 2.76, 2.78]}, "bader_charge_e": -0.1, "work_function_eV": {"the_layer_alone": 5.11, "with_it": 5.17}, "wavenumbers_cm-1": "102 239 292", "to_the_nearest_spectators_Å": ["Si1–Cl(l) 4.20", "Si1–Cl(l) 4.26", "Si1–Cl(l) 4.98"], "structure_Å": "Si1 0.00 0.00 0.81; Mo(s) 0.69 -1.09 -1.62; Mo(s) -1.33 0.35 -1.61; Mo(s) 1.14 1.70 -0.63; Si(s) -1.27 2.48 -0.03; Si(s) 2.72 -0.28 -0.03; Si(s) -1.35 -1.82 0.06; Cl(l) -2.31 3.38 1.73; Cl(l) 1.49 -3.88 1.72; Cl(l) 1.47 4.67 1.75"}, "run_times": ["a search for a fragment's layers with the learned potential PET-MAD (92 atoms): 3,029 s on 16 vCPUs (AMD EPYC).", "anneals by molecular dynamics, and relaxations with a learned potential, and not DFT (78 atoms): 100 s on one shared H100.", "relaxations with a learned potential, and not DFT, 2 runs (78 to 79 atoms): 1 s each on one shared H100.", "rev-vdW-DF2 relaxation of a slab in our DFT code, 9 runs (78 to 79 atoms): 59 to 117 s each on 16 vCPUs (AMD EPYC, Intel Xeon).", "rev-vdW-DF2 single point on a slab in our DFT code, with a search for lower electronic states, 4 runs (78 to 79 atoms): 28 to 325 s each on 16 vCPUs (AMD EPYC).", "a search for a fragment's poses with the learned potential PET-MAD (73 atoms): 58 s on 16 vCPUs (AMD EPYC).", "a search for a fragment's poses among spectators with the learned potential PET-MAD (79 atoms): 215 s on 16 vCPUs (Intel Xeon).", "r²SCAN+rVV10 single point on a slab in our DFT code, with a search for lower electronic states, 2 runs (78 to 79 atoms): 134 to 736 s each on 16 vCPUs (AMD EPYC, Intel Xeon).", "optB88-vdW single point on a slab in our DFT code, with a search for lower electronic states, 2 runs (78 to 79 atoms): 50 to 61 s each on 16 vCPUs (AMD EPYC).", "RPBE single point on a slab in our DFT code, with a search for lower electronic states, 2 runs (78 to 79 atoms): 48 to 89 s each on 16 vCPUs (AMD EPYC, Intel Xeon).", "rev-vdW-DF2 force constants of an adsorbate by finite differences in our DFT code (79 atoms): 129 s on 16 vCPUs (Intel Xeon)."]}